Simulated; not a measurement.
{"film": "amorphous In–Ga–Zn oxide (In:Ga:Zn = 2:1:3)", "defect": "one added H", "series": "Added H atoms in amorphous In–Ga–Zn oxide (In:Ga:Zn = 2:1:3), from site to site", "method": "Plane-wave PAW DFT in our DFT code, at the one k-point (¼, ¼, ¼) and at the film's own fixed lattice. r²SCAN found the structures, with the middle of a smooth cutoff at 330 eV in the searches and then at 540 eV. HSE06, DD-PBE0 and HISS are single points at those structures, at 510 eV. DD-PBE0 has 1/ε∞ = 0.26 of exact exchange, by the film's calculated ε∞, and HISS is a double range-separated hybrid. An even number of electrons was relaxed without spin, and then tested for a lower magnetic state in r²SCAN, but in the hybrids only at saddles with a narrow gap. \"HSE06, relaxed\" is no single point, but has each structure converged again in HSE06. At each charge DFT relaxed starting structures about the site, and for a full shell that stayed there a learned potential proposed more. The lowest form at the site was taken, which needn't be the lowest in the cell. Where hops were searched, it then settled, step by step, into any lower minimum that it reaches with its electrons kept, either over less than 0.2 eV or, if that minimum is no hop away, by a way no higher than its lowest hop. Values are for the settled form unless they say otherwise. H was searched throughout one sphere, of radius 3.5 Å about an O, so its forms lie at different places. At +1 it's a hydroxyl. At −1 it was searched as H⁻ on metal, and separately as a hydroxyl beside two electrons that metals trap within 4.2 Å of the H, and a level takes the lower of those in each method unless it says otherwise. That second search mostly began by drawing two metals together as the O between them made way. It had no learned potential, hops or settling, so how fast its form arises is unknown, and charge 0 wasn't started from it. A hop moves an O or H by over 1.5 Å to another site, or changes what an H is bonded to. It keeps any trapped electrons at every minimum and saddle on its way, and in r²SCAN has a barrier back of at least 0.15 eV. Its barrier is r²SCAN's highest saddle over the start, with no zero-point energy or correction for images. Where it has several, those within 0.1 eV of that one were tested too, and some lower ones, as where its prefactor is large. Its rate adds the waiting time over any of them that lengthens the wait by a quarter or more in some method. An untested one may still be the slowest. A rate is along that one way, and counts no time in any minimum but the start. A hop's end may fall further. A single hop may be undone, so these aren't the activation energies of diffusion. Climbing-image nudged elastic bands (NEBs) ran towards the likeliest neighbouring minima. A saddle was sought at each hump, and any that converged was relaxed down both sides, until saddles, or NEBs with no hump, joined the two ends, or a few rounds had run. The lowest hops found are given, with each sort of end in turn. Rates are from harmonic transition-state theory with quantum modes and no thermal expansion, times Skodje and Truhlar's tunnelling factor for a parabolic barrier. A prefactor is one saddle's rate divided by exp(−barrier/kT), so it includes the zero-point energy, which the barrier leaves out. Every method's rate has r²SCAN's prefactor, in which any other mode within 15 cm⁻¹ of zero counts as 15. The modes are the whole cell's, at the lower cutoff. Structures and charges are r²SCAN's. In, Ga and Zn count as bonded to O within 2.65, 2.35 and 2.5 Å, and to H within 2.45, 2.2 and 2.25. A bond to O is broken or made if it passes that by 0.15 Å on both sides. Coordinates are in Å from the O, the vacant site, the H or the middle of two H.", "film's_making": "The film is modelled by 7 cubic, periodic and stoichiometric cells of 162 atoms, with no surface and no hydrogen of their own. A learned potential cooled each from a melt, at 10 K/ps from 1,900 to 700 K, at no pressure. 3 more of this film's cells were dropped for beginning to crystallise. r²SCAN relaxed the cells to zero pressure, though a cube keeps a shear stress of about 1 GPa, and aged them: it put a vacancy (neutral, and +2) or a proton at each O, or a hydride beside each metal atom, relaxed, undid that and relaxed again, and kept any form that was over 0.04 eV lower with no O–O or metal–metal bond. A wider search can still find lower ones. A sputtered or ALD film isn't made so, and its structure may differ.", "known_errors": "At 34 sites r²SCAN's search was repeated with twice the effort and another seed. Of their 50 lowest barriers, 37 stayed within 0.05 eV. The rest moved by a median of 24%, and three several-fold, mostly as the defect began in another form. At the full cutoff and with opposite finite differences, 12 hops' r²SCAN prefactors moved by 0.08 of a decade (root mean square; 20%), but the harmonic approximation itself wasn't tested. Converged again in cells eight times as large, in r²SCAN at the lower cutoff, 61 barriers moved by 0.10 eV (root mean square; 12% of their mean), and most where the defect rearranges the film widely. Nine more had saddles whose filled level lay over r²SCAN's conduction edge or within 0.3 eV of it, and at least four of those ionised. Even with their electrons kept at the defect, the nine fell by 25% on average (17% in HSE06 at those structures), and two by over 75%. At the same structures, 31 r²SCAN barriers differed in VASP by 0.05 eV (root mean square; 6%). Against the RPA at the same structures, 36 barriers of defects with H were on average 12% lower in r²SCAN, and 7 to 8% in HSE06 and DD-PBE0, while HISS's scattered by 12%. For 24 of bare vacancies, the root mean square difference was 5% in HSE06 and DD-PBE0, 10% in r²SCAN and 14% in HISS. ", "lab_check": "We found no measurement of single hops in a film, or of H⁻'s, so only H⁺'s long-range diffusion was tested. For H⁺ in crystalline In₂O₃, HSE06's diffusivity at 450 °C was 6 times the measured one, within our bar of 30 times, but its activation energy was 44% (0.21 eV) too high, which misses our bar of 25%. In amorphous InGaZnO₄, HSE06's diffusivity (a geometric mean of eight cells) was off from four measured ones by a factor of 12 (from the logarithms' root mean square), within the bar of 30, being about 12 times too low at 100 °C and 19 times too high at 400. Its activation energy was 54% (0.44 eV) over the slope through those four, which misses the bar of 25%, and the other methods' were 46 to 68% over. The search was widened after the first comparison, in which HSE06 had a factor of 14 and 61%. The four are from one study, by way of a later paper's figure, of films rich in H whose ratio we took to be 1:1:1, and don't lie on one line: deuterium's slope up to 200 °C is 0.89 eV, and H's from 300 °C is 1.29. In crystalline ZnO, where we set no bar as measured slopes disagree, HSE06's diffusivity at 300 °C was about 85 times two measured ones, which traps may lower. Models of films' anneals and transistors' drift that were built on like calculations have missed their tests against measurements.", "cell": {"atoms": "In24 Ga12 Zn36 O90", "side_Å": 12.56, "film's_density_g/cm³": 6.06}, "site": "cell 6, site 119, an O that was chosen at random, apart from its cell's others", "charges": [{"charge": "+1", "start": {"hydrogen_is": "a hydroxyl", "hydrogen": [{"nearest_O_Å": 1.037, "next_O_Å": 1.49, "between_those_O_Å": 2.52, "nearest_O's_metals": "Zn at 2.06 Å (4 O), In at 2.08 Å (5 O), Zn at 2.14 Å (5 O)", "Bader_charge_e": 0.62}]}, "search": "38 relaxations at neighbouring places, 52 NEBs and 54 saddles, after pooling with another search in this cell", "hops": [{"hop": "the proton moves to another O", "saddles_on_the_way": 2, "at_the_highest": "H turns on its O", "H_moves_Å": [1.38], "film's_change": {"furthest_move": "Zn by 0.91 Å", "move_over_0.5_Å": "2 Zn, 4 O and 1 In", "bonds_broken": "2 In–O and 2 Zn–O", "bonds_made": "3 In–O, 1 Ga–O and 1 Zn–O"}, "saddle": {"its_unstable_mode_moves_most": "H", "hydrogen": [{"nearest_O_Å": 0.963, "next_O_Å": 2.52, "between_those_O_Å": 3.25, "nearest_O's_metals": "Zn at 1.96 Å (4 O), Zn at 1.99 Å (5 O)", "Bader_charge_e": 0.57}], "atoms_within_3.5_Å_of_the_moving_H_xyz": "H 0.00 0.00 0.00; O 0.62 0.15 0.72; O -0.21 -1.83 -1.72; O -2.00 0.95 -1.32; Zn 0.25 -0.72 2.47; In 1.79 -1.47 -1.27; Zn -0.33 1.16 -2.38; Zn -2.15 1.54 0.53; Zn 2.46 0.81 0.86; Zn -2.17 -1.01 -1.70; O 1.64 0.49 -2.43; O -0.78 -2.29 1.75; Zn -0.87 -2.90 -0.13; O -2.68 -2.12 -0.19; O 3.40 -0.67 -0.04; O 2.22 2.67 0.15", "imaginary_wavenumber_cm⁻¹": 303}, "end": {"hydrogen_is": "a hydroxyl", "hydrogen": [{"nearest_O_Å": 0.965, "next_O_Å": 2.7, "between_those_O_Å": 3.54, "nearest_O's_metals": "Zn at 1.98 Å (4 O), Zn at 2.07 Å (5 O), In at 2.38 Å (6 O)", "Bader_charge_e": 0.54}]}, "end_over_the_start_eV": {"r²SCAN": 0.3, "HSE06": 0.36, "DD-PBE0": 0.36, "HISS": 0.33, "HSE06, relaxed": 0.37}, "barrier_eV": {"r²SCAN": 0.53, "HSE06": 0.57, "DD-PBE0": 0.57, "HISS": 0.54, "HSE06, relaxed": 0.58}, "barrier's_range_across_methods": {"eV": 0.04, "percent_of_their_mean": 7}, "zero-point_change_eV": -0.01, "rates": {"100 °C": {"prefactor_THz": 2.1, "log10_of_the_rate_per_second": {"r²SCAN": 5.1, "HSE06": 4.6, "DD-PBE0": 4.6, "HISS": 5.0, "HSE06, relaxed": 4.6}, "range_in_decades": 0.6, "H's_rate_over_D's": 1.0}, "250 °C": {"prefactor_THz": 2.4, "log10_of_the_rate_per_second": {"r²SCAN": 7.2, "HSE06": 6.9, "DD-PBE0": 6.9, "HISS": 7.2, "HSE06, relaxed": 6.8}, "range_in_decades": 0.4, "H's_rate_over_D's": 1.0}, "400 °C": {"prefactor_THz": 2.8, "log10_of_the_rate_per_second": {"r²SCAN": 8.4, "HSE06": 8.2, "DD-PBE0": 8.2, "HISS": 8.4, "HSE06, relaxed": 8.1}, "range_in_decades": 0.3, "H's_rate_over_D's": 1.0}}}, {"hop": "the proton moves to another O", "saddles_on_the_way": 2, "H_moves_Å": [1.62], "film's_change": {"furthest_move": "O by 0.94 Å", "move_over_0.5_Å": "1 O", "bonds_made": "1 Ga–O"}, "saddle": {"its_unstable_mode_moves_most": "H", "hydrogen": [{"nearest_O_Å": 1.185, "next_O_Å": 1.29, "between_those_O_Å": 2.45, "nearest_O's_metals": "Zn at 2.00 Å (4 O), Zn at 2.05 Å (4 O), Zn at 2.14 Å (5 O)", "Bader_charge_e": 0.59}], "atoms_within_3.5_Å_of_the_moving_H_xyz": "H 0.00 0.00 0.00; O 0.45 1.07 -0.26; O -0.52 -1.01 0.62; Zn 0.47 0.56 1.82; Zn -0.80 -1.96 -1.16; Zn -1.26 2.20 -0.37; Zn -2.60 -0.58 0.82; O 2.10 -0.72 1.77; O -0.11 -0.86 -2.71; In 1.83 -0.39 -2.16; O 1.96 -2.05 -0.52; Zn 2.29 1.78 0.01; In 0.91 -2.54 1.37; O -2.58 -1.20 -1.14; O -2.64 1.46 0.73; Zn -2.07 0.03 -2.58", "imaginary_wavenumber_cm⁻¹": 956}, "end": {"hydrogen_is": "a hydroxyl", "hydrogen": [{"nearest_O_Å": 0.987, "next_O_Å": 1.81, "between_those_O_Å": 2.78, "nearest_O's_metals": "Zn at 2.06 Å (4 O), Zn at 2.18 Å (5 O), In at 2.21 Å (6 O)", "Bader_charge_e": 0.58}]}, "end_over_the_start_eV": {"r²SCAN": 0.23, "HSE06": 0.31, "DD-PBE0": 0.31, "HISS": 0.39, "HSE06, relaxed": 0.31}, "barrier_eV": {"r²SCAN": 0.6, "HSE06": 0.7, "DD-PBE0": 0.71, "HISS": 0.88, "HSE06, relaxed": 0.7}, "barrier's_range_across_methods": {"eV": 0.28, "percent_of_their_mean": 39}, "zero-point_change_eV": -0.15, "rates": {"100 °C": {"prefactor_THz": 2000.0, "log10_of_the_rate_per_second": {"r²SCAN": 7.2, "HSE06": 5.9, "DD-PBE0": 5.7, "HISS": 3.4, "HSE06, relaxed": 5.8}, "range_in_decades": 3.8, "H's_rate_over_D's": 3.7}, "250 °C": {"prefactor_THz": 570.0, "log10_of_the_rate_per_second": {"r²SCAN": 9.0, "HSE06": 8.0, "DD-PBE0": 7.9, "HISS": 6.3, "HSE06, relaxed": 8.0}, "range_in_decades": 2.7, "H's_rate_over_D's": 2.4}, "400 °C": {"prefactor_THz": 320.0, "log10_of_the_rate_per_second": {"r²SCAN": 10.0, "HSE06": 9.3, "DD-PBE0": 9.2, "HISS": 7.9, "HSE06, relaxed": 9.2}, "range_in_decades": 2.1, "H's_rate_over_D's": 2.0}}}, {"hop": "the proton moves to another O", "saddles_on_the_way": 4, "H_moves_Å": [3.02], "film's_change": {"furthest_move": "O by 0.91 Å", "move_over_0.5_Å": "4 O, 1 Zn and 1 In", "bonds_broken": "2 In–O and 3 Zn–O", "bonds_made": "3 In–O, 1 Ga–O and 1 Zn–O"}, "saddle": {"its_unstable_mode_moves_most": "H", "hydrogen": [{"nearest_O_Å": 1.192, "next_O_Å": 1.27, "between_those_O_Å": 2.46, "nearest_O's_metals": "Zn at 1.91 Å (4 O), Zn at 2.00 Å (4 O), In at 2.31 Å (6 O)", "Bader_charge_e": 0.59}], "atoms_within_3.5_Å_of_the_moving_H_xyz": "H 0.00 0.00 0.00; O -0.51 0.80 -0.73; O 0.51 -0.77 0.88; Zn -1.77 0.71 0.82; Zn 0.99 1.98 -0.69; Zn 2.04 -1.06 -0.31; O 0.26 -1.96 -1.28; O 1.93 0.49 -1.69; O -2.42 -1.07 0.11; In -0.81 -2.46 0.62; In 0.12 -0.19 -2.72; Zn 0.47 -0.24 2.74; O -1.43 0.11 2.68; O 3.24 -0.22 1.13; O -1.52 2.60 1.66; Zn -2.46 -1.71 -1.78", "imaginary_wavenumber_cm⁻¹": 853}, "end": {"hydrogen_is": "a hydroxyl", "hydrogen": [{"nearest_O_Å": 0.978, "next_O_Å": 2.05, "between_those_O_Å": 3.03, "nearest_O's_metals": "Zn at 1.99 Å (4 O), Zn at 2.03 Å (5 O), In at 2.25 Å (6 O)", "Bader_charge_e": 0.55}]}, "end_over_the_start_eV": {"r²SCAN": 0.44, "HSE06": 0.47, "DD-PBE0": 0.47, "HISS": 0.44, "HSE06, relaxed": 0.47}, "barrier_eV": {"r²SCAN": 0.75, "HSE06": 0.78, "DD-PBE0": 0.78, "HISS": 0.78, "HSE06, relaxed": 0.78}, "barrier's_range_across_methods": {"eV": 0.04, "percent_of_their_mean": 5}, "zero-point_change_eV": -0.08, "other_saddles_that_slow_it": [{"over_r²SCAN's_highest_eV": {"r²SCAN": -0.07, "HSE06": -0.09, "DD-PBE0": -0.09, "HISS": -0.09}, "imaginary_wavenumber_cm⁻¹": 85, "zero-point_change_eV": 0.01, "prefactor_THz": {"100 °C": 3.3, "250 °C": 4.4, "400 °C": 5.2}}], "rates": {"100 °C": {"prefactor_THz": 17.0, "log10_of_the_rate_per_second": {"r²SCAN": 2.9, "HSE06": 2.6, "DD-PBE0": 2.6, "HISS": 2.6, "HSE06, relaxed": 2.5}, "range_in_decades": 0.4, "H's_rate_over_D's": 1.6}, "250 °C": {"prefactor_THz": 9.0, "log10_of_the_rate_per_second": {"r²SCAN": 5.6, "HSE06": 5.4, "DD-PBE0": 5.3, "HISS": 5.4, "HSE06, relaxed": 5.3}, "range_in_decades": 0.3, "H's_rate_over_D's": 1.5}, "400 °C": {"prefactor_THz": 6.6, "log10_of_the_rate_per_second": {"r²SCAN": 7.1, "HSE06": 6.9, "DD-PBE0": 6.9, "HISS": 6.9, "HSE06, relaxed": 6.8}, "range_in_decades": 0.2, "H's_rate_over_D's": 1.4}}, "notes": ["Its rates, and H's over D's (in r²SCAN), count the other saddle given too, while the barrier and the prefactor beside them are those of r²SCAN's highest alone. A height over it is from single points at both saddles, as the search left them, with spin tested only at a narrow gap. Relaxed HSE06 takes HSE06's."]}], "notes": ["It also shifts to and from a neighbouring place, over less than 0.2 eV and with too low a barrier back to count as a hop."]}, {"charge": "−1", "start": {"hydrogen_is": "H on metal", "hydrogen": [{"nearest_O_Å": 2.542, "its_metals": "Zn at 1.66 Å (3 O), Zn at 1.69 Å (4 O)", "Bader_charge_e": -0.45}]}, "search": "42 relaxations at neighbouring places, 16 NEBs and 20 saddles", "ionising": "It can give electrons to the conduction band, as it becomes a hydroxyl. In r²SCAN the lowest such way found has its top 1.27 eV over the start. That is only an upper bound, and has no rate, since the band lies well over its true edge at this k-point.", "hops": [{"hop": "H moves among the metals", "saddles_on_the_way": 2, "H_moves_Å": [4.25], "film's_change": {"furthest_move": "O by 1.32 Å", "move_over_0.5_Å": "5 O, 1 In and 1 Zn", "bonds_broken": "2 In–O and 1 Ga–O", "bonds_made": "3 In–O and 2 Zn–O"}, "saddle": {"its_unstable_mode_moves_most": "O", "hydrogen": [{"nearest_O_Å": 2.233, "its_metals": "Zn at 1.81 Å (4 O), In at 1.91 Å (4 O)", "Bader_charge_e": -0.41}], "moving_O's_metals": "Zn at 1.89 Å (5 O), Zn at 1.92 Å (4 O), In at 2.12 Å (4 O), Zn at 2.35 Å (4 O), In at 2.62 Å (6 O)", "atoms_within_3.5_Å_of_the_moving_O_xyz": "O 0.00 0.00 0.00; Zn -1.49 -0.05 1.17; Zn 0.38 1.25 -1.40; In 1.01 -1.75 0.65; H 0.99 -1.64 -1.26; Zn -0.75 -1.44 -1.70; In 1.36 1.54 1.62; O 0.43 2.72 0.04; O -1.11 0.36 -2.50; O -0.48 0.98 2.58; O -0.60 -1.94 1.94; O 1.82 -0.54 2.19; O -2.39 1.81 -0.04; O 2.20 1.23 -1.85; O -3.21 -0.78 0.80; Ga -2.61 1.28 -1.84", "imaginary_wavenumber_cm⁻¹": 193}, "end": {"hydrogen_is": "H on metal", "hydrogen": [{"nearest_O_Å": 2.4, "its_metals": "In at 1.77 Å (4 O)", "Bader_charge_e": -0.39}]}, "end_over_the_start_eV": {"r²SCAN": 0.4, "HSE06": 0.32, "DD-PBE0": 0.32, "HISS": 0.24, "HSE06, relaxed": 0.33}, "barrier_eV": {"r²SCAN": 1.13, "HSE06": 1.12, "DD-PBE0": 1.12, "HISS": 1.13, "HSE06, relaxed": 1.12}, "barrier's_range_across_methods": {"eV": 0.01, "percent_of_their_mean": 1}, "zero-point_change_eV": -0.02, "rates": {"100 °C": {"prefactor_THz": 3.3, "log10_of_the_rate_per_second": {"r²SCAN": -2.7, "HSE06": -2.6, "DD-PBE0": -2.6, "HISS": -2.8, "HSE06, relaxed": -2.6}, "range_in_decades": 0.2, "H's_rate_over_D's": 1.2}, "250 °C": {"prefactor_THz": 2.8, "log10_of_the_rate_per_second": {"r²SCAN": 1.6, "HSE06": 1.7, "DD-PBE0": 1.7, "HISS": 1.6, "HSE06, relaxed": 1.6}, "range_in_decades": 0.1, "H's_rate_over_D's": 1.2}, "400 °C": {"prefactor_THz": 2.6, "log10_of_the_rate_per_second": {"r²SCAN": 4.0, "HSE06": 4.0, "DD-PBE0": 4.0, "HISS": 3.9, "HSE06, relaxed": 4.0}, "range_in_decades": 0.1, "H's_rate_over_D's": 1.1}}}, {"hop": "from H on metal to a hydroxyl", "saddles_on_the_way": 2, "H_moves_Å": [2.29], "film's_change": {"furthest_move": "O by 0.45 Å", "bonds_broken": "1 Zn–O"}, "saddle": {"its_unstable_mode_moves_most": "H", "hydrogen": [{"nearest_O_Å": 1.42, "next_O_Å": 2.84, "between_those_O_Å": 3.3, "nearest_O's_metals": "Zn at 1.95 Å (4 O), Zn at 2.08 Å (5 O), In at 2.32 Å (6 O)", "its_metals": "Zn at 1.71 Å (3 O), Zn at 1.72 Å (3 O)", "Bader_charge_e": -0.07}], "atoms_within_3.5_Å_of_the_moving_H_xyz": "H 0.00 0.00 0.00; O -0.53 0.26 -1.29; Zn 1.57 0.64 0.24; Zn -0.17 -0.91 1.45; Zn -2.16 1.03 -0.53; In 0.88 -1.35 -2.17; O 2.60 -0.70 -0.91; O -1.42 -2.36 0.76; O 1.37 2.49 -0.72; O -0.67 1.47 2.49; O 1.41 -2.33 1.83; O 0.99 -3.10 -0.64; Ga -0.14 3.46 -0.19; Zn -1.01 1.00 -3.18", "imaginary_wavenumber_cm⁻¹": 1009}, "end": {"hydrogen_is": "a hydroxyl", "hydrogen": [{"nearest_O_Å": 0.988, "next_O_Å": 2.58, "between_those_O_Å": 2.62, "nearest_O's_metals": "Ga at 1.99 Å (5 O), Zn at 2.00 Å (4 O), Zn at 2.27 Å (5 O)", "Bader_charge_e": 0.49}], "trapped_electrons": {"of_the_highest_filled_level": "Zn with 3 O has 17% (and gains 0.55 e), Zn with 3 O has 16% (and gains 0.48 e)", "closest_of_those_metals": "Zn–Zn at 2.54 Å, against 2.90 in the perfect film"}}, "end_over_the_start_eV": {"r²SCAN": 0.19, "HSE06": 0.12, "DD-PBE0": 0.13, "HISS": 0.21, "HSE06, relaxed": 0.07}, "barrier_eV": {"r²SCAN": 1.41, "HSE06": 1.45, "DD-PBE0": 1.47, "HISS": 1.57, "HSE06, relaxed": 1.44}, "barrier's_range_across_methods": {"eV": 0.16, "percent_of_their_mean": 11}, "zero-point_change_eV": -0.06, "rates": {"100 °C": {"prefactor_THz": 150.0, "log10_of_the_rate_per_second": {"HSE06": -5.4, "DD-PBE0": -5.6, "HISS": -7.0, "HSE06, relaxed": -5.3}, "range_in_decades": 1.7, "H's_rate_over_D's": 2.8}, "250 °C": {"prefactor_THz": 73.0, "log10_of_the_rate_per_second": {"HSE06": -0.1, "DD-PBE0": -0.3, "HISS": -1.2, "HSE06, relaxed": 0.0}, "range_in_decades": 1.2, "H's_rate_over_D's": 2.0}, "400 °C": {"prefactor_THz": 55.0, "log10_of_the_rate_per_second": {"HSE06": 2.9, "DD-PBE0": 2.8, "HISS": 2.0, "HSE06, relaxed": 2.9}, "range_in_decades": 0.9, "H's_rate_over_D's": 1.7}}, "notes": ["At the saddle, in r²SCAN, the highest filled level lies over the conduction edge or within 0.3 eV of it, so in a larger cell the band may take its electrons.", "At the end, in r²SCAN, the highest filled level lies over the conduction edge or within 0.3 eV of it, so in a larger cell the band may take its electrons."]}]}], "note_on_the_runs": "A run of rough relaxations has up to four, with the time of all and the steps of the longest.", "run_times": ["rough r²SCAN relaxations of a search, in our DFT code, 23 runs (163 atoms): 78 to 434 s each on 8 vCPUs (AMD EPYC).", "rough r²SCAN bands, with their saddles and descents, in our DFT code, 68 runs (163 atoms): 84 to 1,677 s each on 8 vCPUs (AMD EPYC, Intel Xeon).", "a rough r²SCAN saddle and its descents, in our DFT code (163 atoms): 489 s on 4 vCPUs (AMD EPYC 9755).", "r²SCAN saddle search and single point, in our DFT code, 6 runs (163 atoms): 185 to 1,336 s each on 8 vCPUs (AMD EPYC, Intel Xeon).", "single points in HSE06, DD-PBE0, HISS, with the search for lower states, in our DFT code, 9 runs (163 atoms): 40 to 122 s each on one H100.", "HSE06 saddle search and single point, in our DFT code, 5 runs (163 atoms): 26 to 33 s each on one H100.", "r²SCAN relaxation and single point, in our DFT code, 5 runs (163 atoms): 172 to 327 s each on 8 vCPUs (AMD EPYC 9755, Intel Xeon).", "HSE06 relaxation and single point, in our DFT code, 5 runs (163 atoms): 21 to 28 s each on one H100.", "the whole cell's rough r²SCAN force constants, by finite differences, in our DFT code, 6 runs (163 atoms): 170 to 192 s each on one H100.", "single points in HSE06, DD-PBE0, HISS, with the search for lower states, in our DFT code (163 atoms): 463 s on 16 vCPUs (AMD EPYC).", "the whole cell's rough r²SCAN force constants, by finite differences, in our DFT code, 2 runs (163 atoms): 21,184 to 21,371 s each on 4 vCPUs (Intel Xeon).", "single points in r²SCAN, HSE06, DD-PBE0, HISS, with the search for lower states, in our DFT code, 2 runs (163 atoms): 39 to 44 s each on one H100."]}